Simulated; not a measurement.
{"formula": "Ag2HgGeSe3S", "space_group": "Cm", "property": "infrared spectrum", "method": {"name": "r²SCAN+rVV10, from the harmonic vibrations at Γ and the Born charges, with the response to a field in r²SCAN", "program": "dft", "known_error": "In our tests of r²SCAN on 200 measured infrared and Raman lines of 41 crystals, half of the frequencies were within 1.6% and nine in ten within 7%, soft ones worst, but no intensity was compared with a measurement."}, "notes": ["By symmetry, the optical modes are 12A′ + 9A″, seen in both Raman and infrared spectra.", "The lines are at their harmonic, transverse frequencies. Stability away from Γ wasn't calculated. Only some are described one by one, mostly the strongest. Intensities are areas, averaged over directions and for a mole of the formula as it's written. A relative one has the largest as 100. Brackets give the direction of the field that is absorbed. Only the main shares of the kinetic energy are given. A line with no motion named may still stretch bonds.", "The remaining notes are on the crystal's structure and ground state.", "The ground state's two gaps alone don't show whether spin–orbit coupling has inverted the bands.", "r²SCAN+rVV10 puts Cu's and Ag's filled d levels too high, so such a compound's gap is typically 0.6 to 1.1 eV too narrow, and can close."], "caution": "Some of these results are doubtful; see the notes after them.", "structure": {"cell": {"a": 8.22, "b": 8.215, "c": 7.163, "beta": 124.36}, "sites": [["Ag", "4b", 0, 0.2247, 0], ["Hg", "2a", 0.5639, 0, 0.4905], ["Ge", "2a", 1.0341, 0, 0.4805], ["Se", "2a", 0.6824, 0, 0.2178], ["Se", "4b", 0.1245, 0.2282, 0.7252], ["S", "2a", 0.1595, 0, 0.276]], "relaxed_in": "r²SCAN+rVV10", "starting_structure": "a calculated one from the Open Quantum Materials Database"}, "values": {"infrared_active_lines": 21, "strongest_line_cm-1": null}, "ground_state": {"method": "r²SCAN+rVV10", "program": "dft", "energy_above_hull_meV_per_atom": 23, "magnetic_order": "none"}, "notes_on_the_results": {"notes": ["In r²SCAN+rVV10 the least direct gap is only 0.30 eV, which is too small for us to rely on the response to a field. The response to a field didn't converge with the k-points. The DFT code puts the error of ε∞ at 1.3. So the spectrum's numbers are only as calculated, and none but the number of lines counts as a value.", "Of the other modes, the infrared spectrum allows those at 27, 37, 41, 56, 59, 150, 159, 164, 171, 215 and 249 cm⁻¹.", "The Born charges, as means over directions and each element's atoms, are 1.17 for Ag, 2.80 for Hg, 2.85 for Ge, −1.92 for Se and −2.22 for S.", "The lowest frequency is too near zero to tell whether the crystal would distort, since for such a vibration a real one under 20 cm⁻¹ can't be told from an imaginary one.", "The highest longitudinal wave lies at 383 cm⁻¹.", "Spin–orbit coupling may invert the bands, and these values, which leave it out, could then be far off.", "The remaining notes are on the crystal's structure and ground state.", "The crystal's relaxation moved far from the starting structure."]}, "run_times": {"this_property": ["r²SCAN+rVV10 finite-difference Γ-point phonons with their ground state, 2 runs (8 atoms): 4.5 min (200 k-points) and 22 min (800 k-points) on 16 vCPUs.", "r²SCAN DFPT permittivity and Born charges with their ground state, 2 runs (8 atoms): 15 min (200 k-points, 1,280-point k-mesh for the field's response in a reduced basis) and 19 min (800 k-points, 2,352-point k-mesh for the field's response in a reduced basis) on 16 vCPUs.", "Together these used 16 vCPU-hours."]}}